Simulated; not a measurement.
{"formula": "RbPbPO4", "space_group": "P2_1/m", "property": "orbital make-up of the electronic states", "method": {"name": "r²SCAN, with Löwdin's projections of the states", "program": "our DFT code", "known_error": "In our tests on 61 crystals, our DFT code and VASP agreed within 0.05 eV on a centre and 1 point on a share nine times in ten, but another choice of orbitals often changes a share by 10 to 60% of itself, and typically moves a centre by 0.1 eV, or by 0.3 for an early metal's d and 0.7 for a metal's p."}, "notes": ["Our DFT code projects the states on free atoms' orbitals, made orthogonal by Löwdin's method, and our own script averages over energy, so counts and shares are approximate.", "A shell's centre is the mean energy of the middle 80% of its filled states, over all its element's atoms, and its marks are the means around their 10% and 90% points. Its count includes its share of the bonds, so a formally empty shell has one too.", "What a shell has below the lowest energy that is counted, as in the 2s bands of N, O and F, is left out, so its count can be short.", "Energies are from the valence-band top, and states are counted down to −12 eV, or −17 for Rb 4p and Pb 6s. A shell may have gaps between its marks, so its centre is a mean and needn't be a level. Weight in a distant band can pull a mark far out, and the centre too.", "The shares of the highest filled and the lowest empty state are means over any states that are degenerate with them. Those within 0.3 eV can differ, since a flatter band nearby can outweigh that state.", "The rest of the states lies in shells that aren't named, such as most elements' outer s, or in no orbital, as between the atoms. Most metals' empty p shells aren't projected on, so their neighbours' counts and shares take in part of that weight.", "These states are calculated without spin–orbit coupling, which would split Pb 6p and Rb 4p.", "The remaining notes are on the crystal's structure and ground state.", "The gap in r²SCAN is typically 20 to 30% too narrow, by our tests.", "With spin–orbit coupling a gap in r²SCAN is usually too narrow, so it needn't be nearer the real one than the gap without."], "caution": "The crystal's structure or ground state is in some doubt; see the notes after the results.", "values": {"filled_shells": {"Rb 4p": {"electrons_per_atom": 6.0, "centre_eV": -8.79, "lower_mark_eV": -8.9, "upper_mark_eV": -8.5}, "Pb 6s": {"electrons_per_atom": 1.8, "centre_eV": -5.17, "lower_mark_eV": -7.8, "upper_mark_eV": -0.5}, "Pb 6p": {"electrons_per_atom": 1.0, "centre_eV": -2.84, "lower_mark_eV": -5.8, "upper_mark_eV": -0.7}, "P 3p": {"electrons_per_atom": 1.0, "centre_eV": -4.64, "lower_mark_eV": -5.5, "upper_mark_eV": -3.3}, "O 2p": {"electrons_per_atom": 5.0, "centre_eV": -2.39, "lower_mark_eV": -5.7, "upper_mark_eV": -0.4}}, "shares_within_0.3_eV_of_the_valence_band_top_percent": {"O 2p": 81, "Pb 6s": 14, "Pb 6p": 3, "the rest": 2}, "shares_within_0.3_eV_of_the_conduction_band_bottom_percent": {"Pb 6p": 75, "O 2p": 11, "Pb 6s": 1, "P 3p": 1, "the rest": 12}, "shares_of_the_highest_filled_state_percent": {"O 2p": 79, "Pb 6s": 15, "Pb 6p": 3, "the rest": 2}, "shares_of_the_lowest_empty_state_percent": {"Pb 6p": 74, "O 2p": 11, "P 3p": 1, "Pb 6s": 1, "the rest": 14}}, "structure": {"cell": {"a": 6.166, "b": 5.721, "c": 7.797, "beta": 111.84}, "sites": [["Rb", "2e", 0.1927, 0.25, 0.4584], ["Pb", "2e", 0.2898, 0.25, 1.0049], ["P", "2e", 0.7602, 0.25, 0.8023], ["O", "2e", 0.9161, 0.25, 0.0137], ["O", "2e", 0.9202, 0.25, 0.6918], ["O", "4f", 0.3978, 0.5302, 0.2409]], "relaxed_in": "r²SCAN", "starting_structure": "a calculated one from the Alexandria database"}, "ground_state": {"method": "r²SCAN", "program": "our DFT code", "energy_above_hull_meV_per_atom": 19, "magnetic_order": "none"}, "notes_on_the_results": {"notes": ["The highest energy at which Rb 4p holds most of the states is −8.58 eV, and the next band begins 0.35 eV above that.", "The remaining notes are on the crystal's structure and ground state.", "The crystal lies 19 meV per atom above another structure of this formula, one built by analogy with a form of RbBaPO₄, in space group Pnma."]}, "run_times": {"this_property": ["Our DFT code, r²SCAN single point with density of states (14 atoms, 100 k-points, 800-point k-mesh for the density of states): 28 s on 16 vCPUs (Intel Xeon)."]}}